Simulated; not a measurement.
{"formula": "Mg3Te2Se", "space_group": "Cc", "property": "lattice thermal conductivity", "of": {"temperature_K": 300}, "method": {"name": "the phonons' Boltzmann equation with three-phonon, four-phonon and isotope scattering, and wave-like tunnelling between branches, on forces from r²SCAN+rVV10", "program": "The DFT code, phono3py 4.13 and FourPhonon 1.3, with our own scripts for the force constants", "known_error": "In our test of r²SCAN near 300 K on 44 crystals that are bonded in three dimensions, it lay typically 13% above single crystals' measured values and 50% above polycrystals', and one in ten was off by a factor of 2."}, "notes": ["Te and Se are ordered here on sites with like surroundings, over which a real sample may mix them at random. The conductivity is the ordered model's. Scattering by disorder is left out, so the disordered alloy's may be several times lower, above all where it mixes unlike masses.", "The conductivity is a mean over directions, for the perfect lattice as it is at 0 K, whether or not that survives to this temperature.", "The force constants were fitted to the forces in 142 randomly displaced supercells, with Born charges found by perturbation theory with r²SCAN.", "The strongest bonds set the cubic forces' share, which says little of a loosely held atom.", "The carriers' medians are weighted by the heat that each mode carries, and that of the free path needn't be the product of the other two. These medians follow whichever modes still carry the heat, so more scattering can raise them.", "Branches are counted from the lowest at each wavevector.", "The phonons' mesh has 810 wavevectors, and a listed mode's share of the heat is that of all its equivalent wavevectors together. The modes nearest Γ also stand for the longer waves that the mesh misses, so their shares, and those of the lowest frequencies, depend on the mesh.", "Tunnelling between branches is in the conductivity, and is left out of the shares of the heat and of the medians.", "The grains' walls are taken to scatter every phonon. The values by axis within one grain have the bulk crystal's tunnelling.", "An element's sites are numbered in the order in which the structure lists them.", "Wavevectors q are in the reciprocal axes of the conventional cell.", "The values leave out spin–orbit coupling.", "The remaining notes are on the crystal's structure and ground state.", "The gap in r²SCAN+rVV10 is typically 20 to 30% too narrow, by our tests.", "With spin–orbit coupling a gap in r²SCAN+rVV10 is usually too narrow, so it needn't be nearer the real one than the gap without."], "structure": {"cell": {"a": 7.672, "b": 13.301, "c": 7.658, "beta": 109.33}, "sites": [["Mg", "4a", 0, 0.0735, 0], ["Mg", "4a", 0.0055, 0.239, 0.5225], ["Mg", "4a", 0.0302, 0.416, 0.023], ["Te", "4a", 0.3851, 0.0843, 0.1393], ["Te", "4a", 0.3874, 0.254, 0.6392], ["Se", "4a", 0.3868, 0.4202, 0.1406]], "relaxed_in": "r²SCAN+rVV10", "starting_structure": "a calculated one from the Alexandria database"}, "values": {"conductivity_W_per_m_K": 8.6, "conductivity_by_axis_W_per_m_K": {"a": 9.1, "b": 7.9, "c": 9.0}, "principal_conductivities_W_per_m_K": [7.9, 8.8, 9.1], "isotopically_pure_conductivity_W_per_m_K": 8.9, "conductivity_in_100_nm_grains_W_per_m_K": 4.1, "conductivity_by_axis_within_one_100_nm_grain_W_per_m_K": {"a": 4.2, "b": 3.7, "c": 4.3}, "frequency_below_which_heat_is_carried_in_100_nm_grains_cm-1": {"50%": 48, "90%": 91}, "percent_of_heat_by_the_lowest_three_branches_in_100_nm_grains": 50, "lattice_thermal_diffusivity_mm2_per_s": 6.8, "isochoric_heat_capacity_MJ_per_m3_K": 1.26, "heat_carriers": {"median_free_path_nm": 120, "median_speed_km_per_s": 2.1, "median_lifetime_ps": 56, "percent_of_heat_capacity_that_carries_half_the_heat": 1.2}, "frequency_below_which_heat_is_carried_cm-1": {"50%": 34, "90%": 79}, "percent_of_heat_by_frequency_cm-1": {"0 to 20": 16, "20 to 30": 27, "30 to 40": 18, "40 to 50": 13, "50 to 60": 7, "60 to 70": 6, "70 to 80": 5, "80 to 90": 4, "90 to 100": 2, "over 100": 3}, "percent_of_heat_by_branch": {"1": 23, "2": 29, "3": 20, "4": 4, "5": 3, "6": 3, "7 to 36": 19}, "modes_that_carry_the_most_heat": [{"branch": 3, "at": "q = (0, 1/5, 0)", "equivalent_wavevectors": 2, "frequency_cm-1": 21, "speed_km_per_s": 4.1, "lifetime_ps": 210, "percent_of_heat": 2.1}, {"branch": 3, "at": "q = (1/9, 0, 0)", "equivalent_wavevectors": 2, "frequency_cm-1": 23, "speed_km_per_s": 4.4, "lifetime_ps": 180, "percent_of_heat": 2.1}, {"branch": 3, "at": "q = (0, 0, 1/9)", "equivalent_wavevectors": 2, "frequency_cm-1": 23, "speed_km_per_s": 4.4, "lifetime_ps": 180, "percent_of_heat": 2.0}, {"branch": 3, "at": "q = (1/9, 1/5, 0)", "equivalent_wavevectors": 4, "frequency_cm-1": 29, "speed_km_per_s": 4.0, "lifetime_ps": 120, "percent_of_heat": 1.9}, {"branch": 3, "at": "q = (0, 1/5, 1/9)", "equivalent_wavevectors": 4, "frequency_cm-1": 28, "speed_km_per_s": 3.9, "lifetime_ps": 120, "percent_of_heat": 1.8}, {"branch": 2, "at": "q = (1/9, 1/5, 0)", "equivalent_wavevectors": 4, "frequency_cm-1": 17, "speed_km_per_s": 2.5, "lifetime_ps": 250, "percent_of_heat": 1.6}, {"branch": 3, "at": "q = (1/9, 1/5, −1/9)", "equivalent_wavevectors": 4, "frequency_cm-1": 34, "speed_km_per_s": 4.2, "lifetime_ps": 86, "percent_of_heat": 1.6}, {"branch": 2, "at": "q = (0, 1/5, 0)", "equivalent_wavevectors": 2, "frequency_cm-1": 13, "speed_km_per_s": 2.5, "lifetime_ps": 380, "percent_of_heat": 1.4}], "heat_capacity_weighted_anharmonic_linewidth_percent_of_frequency": 0.77, "cubic_forces_at_classical_thermal_displacements_percent_of_harmonic": 23, "four_phonon_percent_of_heat_carrying_phonons_scattering": 15, "tunnelling_percent_of_conductivity": 1}, "ground_state": {"method": "r²SCAN+rVV10", "program": "dft", "energy_above_hull_meV_per_atom": 18, "magnetic_order": "none"}, "notes_on_the_results": {"notes": ["The direction of the lowest principal value lies along b.", "The conductivity would be 19% higher without four-phonon scattering, and 1% lower in the relaxation-time approximation.", "Our own correction for the longest sound waves, which phono3py's mesh samples poorly, gives 11% of the conductivity.", "By the fitted force constants, the lowest optical mode at Γ is 44 cm⁻¹, moving the atoms mostly along a, with 71% of its kinetic energy on Te (38% on Te1 and 33% on Te2), 17% on Mg and 12% on Se; and the lowest mode of the waves that double the cell, at q = (0, 0, 1/2), is 34 cm⁻¹, with 66% of its kinetic energy on Te (33% on Te2 and 33% on Te1), 17% on Mg and 16% on Se. Under 40 cm⁻¹ the fit can be off by tens of cm⁻¹, and can hide a weak instability.", "A separate calculation of its harmonic spectrum, by frozen waves, found no imaginary mode at its own wavevectors."]}, "run_times": {"this_property": ["Drawing of randomly displaced supercells: 1 s on 4 vCPUs (AMD EPYC).", "r²SCAN+rVV10 single point, 146 runs: from 9 s (36 atoms, 6 k-points) to 59 s (60 atoms, 2×2×2 k-mesh) on 16 vCPUs, summing to 56 min.", "r²SCAN DFPT permittivity and Born charges with their ground state (12 atoms, 36 k-points, further k-points of its own for the field's response): 5.5 min on 4 vCPUs (Intel Xeon Platinum 8488C).", "phono3py and FourPhonon, phonon Boltzmann transport with three-phonon scattering and randomly sampled four-phonon processes, after a fit of force constants to given forces (12 atoms, 810 three-phonon q-points): 8.1 min on 16 vCPUs (Intel Xeon).", "Together these used 17 vCPU-hours."]}}